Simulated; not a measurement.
{"formula": "Cs2ReBr2Cl4", "space_group": "I4/mmm", "property": "effective masses", "method": {"name": "r²SCAN+rVV10 without spin–orbit coupling or phonons, as the bare bands' conductivity masses, averaged over each edge's carriers at 300 K", "program": "The DFT code and BoltzTraP2 26.3.1"}, "notes": ["A carrier's mass is the harmonic mean over directions.", "The distance to the next band is the least at one k-point, among the states within 0.1 eV of the edge.", "Spin–orbit coupling on its heavy atoms can change the masses markedly.", "The moments are held in their order, which a real crystal may have lost at 300 K. Another order, even of nearly the same energy, can halve or double a heavy mass.", "The remaining notes are on the crystal's structure and ground state.", "Without a U, the gap in r²SCAN+rVV10 of a compound with moments on an open d shell can be several times too narrow.", "With spin–orbit coupling a gap in r²SCAN+rVV10 is usually too narrow, so it needn't be nearer the real one than the gap without.", "The magnetic orders were compared without spin–orbit coupling, which is strong on Re, and can change which is lowest.", "r²SCAN+rVV10 can choose the wrong magnetic order, or give one to a crystal that really has none."], "caution": "Some of these results are doubtful; see the notes after them.", "structure": {"cell": {"a": 7.41, "c": 10.063}, "sites": [["Cs", "4d", 0, 0.5, 0.25], ["Re", "2a", 0, 0, 0], ["Br", "4e", 0, 0, 0.2507], ["Cl", "8h", 0.226, 0.226, 0]], "relaxed_in": "r²SCAN+rVV10", "starting_structure": "a calculated one from the Alexandria database"}, "values": {"electron_mass_mₑ": 5.4, "electron_masses_by_direction_mₑ": {"in the ab plane": 3.8, "along c": 45}, "electron_density_of_states_mass_mₑ": 5.7, "effective_density_of_conduction_states_at_300_K_per_cm3": 3.4e+20, "distance_to_the_next_conduction_band_of_its_spin_eV": 0.0, "hole_mass_mₑ": 4.8, "hole_masses_by_direction_mₑ": {"in the ab plane": 3.3, "along c": 46}, "hole_density_of_states_mass_mₑ": 5.7, "effective_density_of_valence_states_at_300_K_per_cm3": 3.4e+20, "distance_to_the_next_valence_band_of_its_spin_eV": 0.0}, "ground_state": {"method": "r²SCAN+rVV10", "program": "dft", "energy_above_hull_meV_per_atom": 2, "magnetic_order": "antiferromagnetic"}, "notes_on_the_results": {"notes": ["HSE06 puts a band edge in another valley, so the masses may differ from these.", "The magnetic cell is twice as large as the crystal's primitive cell. That folds the bands, so the next band can be the same one, brought from another wavevector."], "on_the_method": {"known_error": "We have no test on magnets or on bands as narrow as its electrons' and holes', whose masses depend strongly on the functional, and whose real carriers often hop as small polarons."}}, "run_times": {"this_property": ["r²SCAN+rVV10 single point with band energies, 6 runs (18 atoms, 72 k-points, spin-polarised): from 11 s (bands at 1 k-point) to 93 s (bands at 320 k-points) on 16 vCPUs, summing to 4.3 min.", "BoltzTraP2, band interpolation and Boltzmann transport (18 atoms, 12 bands, 189 irreducible k-points): 5 s on 4 vCPUs (Intel Xeon).", "Together these used 70 vCPU-minutes."]}}